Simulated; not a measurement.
{"formula": "Ba2AlGe3", "space_group": "Fmmm", "property": "optical response and colour of a metal", "method": {"name": "r²SCAN", "program": "dft", "known_error": "In our tests on 21 metals, its reflectance near 633 nm missed the measured one by 4 percentage points in the median, but by 19 to 28 in copper, TiN and AuAl₂, and in an earlier test by 38 in VN."}, "notes": ["The spectrum is that of independent particles, without local fields or spin–orbit coupling. The free electrons' damping isn't calculated, but taken as 0.1 eV. The transitions between bands are smeared by 0.1 eV, and their lifetimes, which would smooth peaks and dips, are left out.", "A reflectance is a flat surface's at normal incidence, and the colour is that of its mirror reflection in daylight. They and ε are means over polarisations. The film is free-standing and has that mean ε, and the sunlight is AM1.5G. The sphere is far smaller than the wavelength, and a value for a range is a mean over photon energy. The dip is the lowest clear local minimum from 390 to 750 nm, and its place is only rough.", "The lowest plasmon is taken as the first energy at which ε₁ rises through zero with an ε₂ under 2, or under 5 if that zero is sharp. The strongest peak of energy loss can lie far higher. Over 8 eV ε₁ often grazes zero, so the plasmon can be many eV wide, and another zero could have counted. Its energy hasn't been tested against measurement."], "structure": {"cell": {"a": 8.833, "b": 10.134, "c": 15.103}, "sites": [["Ba", "8f", 0.25, 0.25, 0.25], ["Ba", "8h", 0, 0.2397, 0], ["Al", "8i", 0, 0, 0.3351], ["Ge", "8i", 0, 0, 0.1687], ["Ge", "16n", 0.2444, 0, 0.4159]], "relaxed_in": "r²SCAN", "starting_structure": "a calculated one from the Alexandria database"}, "values": {"unscreened_plasma_energy_of_free_electrons_eV": 3.58, "least_unscreened_plasma_energy_over_polarisations_eV": 1.96, "polarisation_of_plasmon_and_onset": "along a", "lowest_plasmon_eV": 11.38, "interband_onset_eV": null, "reflectance_percent": {"450 nm": 39, "550 nm": 43, "633 nm": 34, "650 nm": 33}, "permittivity_at_633_nm": {"ε1": 5.6, "ε2": 9.3}, "dip_in_reflectance": {"wavelength_nm": 660, "reflectance_percent": 32}, "interband_ε2": {"0.5 eV": 43, "0.75 eV": 29, "1 eV": 22, "1.25 eV": 14, "1.5 eV": 11, "2 eV": 9.9, "3 eV": 10, "5 eV": 6.6}, "colour_CIELAB": {"L*": 70, "a*": -8, "b*": 1, "C*": 8}, "sunlight_absorbed_by_an_opaque_piece_percent": 51, "daylight_through_a_10_nm_film_percent": 32, "width_of_hyperbolic_range_eV": 0.0, "absorption_of_a_small_sphere_in_water_um2_per_um3": {"400 to 700 nm": 16, "700 to 1350 nm": 11}, "mean_interband_ε2_from_800_to_2500_nm": 22}, "ground_state": {"method": "r²SCAN", "program": "dft", "energy_above_hull_meV_per_atom": 73, "magnetic_order": "none"}, "notes_on_the_results": {"notes": ["The free electrons' plasma energy is 3.58 eV (4.3 along a, 2.0 along b and 4.0 along c). The plasmon is given for light polarised along a, where the crystal conducts best. That polarisation's ε₁ first rises through zero at 1.77 eV, but with an ε₂ of 8.8 that is too damped to count as a plasmon. The lowest zero that is sharp, or has little loss, is the plasmon at 11.38 eV.", "Up to 8 eV, the mean ε₂ of the transitions between bands has a local peak of 15 at 2.3 eV. For light polarised along a, the ε₂ of the transitions between bands is already over 1 at 0.3 eV, the lowest energy that is looked at, so no onset is given. A clear window, in which it stays under 1 just above the plasmon, is looked for only where the plasmon lies under 5 eV.", "At 633 nm, by axis, ε is 5.5 + 11i along a, 3.8 + 4.8i along b and 7.6 + 12i along c. Depending on the polarisation, it reflects 38% along a, 23% along b and 40% along c, a contrast of 16 points by the unrounded values.", "Between 0.5 and 5 eV, a small sphere of it in water absorbs with its most prominent peak at 1.69 eV, where its cross-section for each volume is 18 μm² per μm³ and ε is 0.47 + 5.9i for the polarisation that absorbs most. By 5 eV that cross-section has risen further, to 74. The sphere's plasmon needs ε₁ near −3.5 and a small ε₂.", "From 3.14 eV to 5.60 eV, ε₁ is negative for one polarisation and positive for another, and that is the widest of several such stretches. But to count as hyperbolic it has to be larger in size than ε₂ in both, and no such range is 0.05 eV wide. Within that stretch it comes nearest at 4.25 eV, where ε is −3.9 + 8.1i along a, 4.6 + 8.0i along b and −4.9 + 8.5i along c."]}, "run_times": {"this_property": ["r²SCAN single point with independent-particle optics (12 atoms, 189 k-points, 180 bands, k·p interpolation between the k-points): 5.9 min on 4 vCPUs (Intel Xeon)."]}}